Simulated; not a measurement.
{"formula": "YIr", "space_group": "Pm-3m", "property": "relaxed structure and ground state", "method": {"name": "PBE", "program": "VASP 6.6.1", "in_general": "The crystal is relaxed with density functional theory in VASP, a plane-wave PAW code, using PBE, a GGA functional, with spin. DFT starts from a learned potential's guess (PET-MAD or PET-OMat) where that lies near the starting structure, and from the starting structure too where the guess goes far. A few collinear magnetic orders are tried wherever a moment survives, and the relaxation keeps the starting symmetry unless such an order lowers it. All this is at 0 K, for perfectly ordered crystals, without zero-point energy, spin–orbit coupling, a Hubbard U or long-range dispersion forces. VASP gives the energies, forces and stresses, and our own optimiser moves the atoms and the cell, with the stress corrected for the finite cutoff."}, "values": {"volume_Å3_per_atom": 20.19, "density_g_per_cm3": 11.56, "formation_energy_eV_per_atom": -0.793, "band_gap_eV": 0.0, "magnetic_order": "none"}, "structure": {"cell": {"a": 3.431}, "sites": [["Y", "1a", 0, 0, 0], ["Ir", "1b", 0.5, 0.5, 0.5]], "relaxed_in": "PBE", "starting_structure": "a measured one from the Crystallography Open Database", "before_relaxation": {"space_group": "Pm-3m", "cell": {"a": 3.4}, "sites": [["Y", "1a", 0, 0, 0], ["Ir", "1b", 0.5, 0.5, 0.5]]}}, "measured": ["Measured at an unlisted temperature: a = 3.400 Å (Zeitschrift für Metallkunde 80, 192, 1989; COD 1523282). The relaxed volume is 2.8% larger."], "notes_on_the_results": {"notes": ["Relaxed YIr: space group Pm-3m, 2 atoms in the primitive cell, 20.19 Å³ per atom, 11.56 g/cm³", "Neighbours: Y has 8 Ir at 2.97 Å and 6 Y at 3.43 Å. Ir has 8 Y at 2.97 Å and 6 Ir at 3.43 Å.", "Formation energy: −0.793 eV per atom, from hcp Y (space group P6_3/mmc) and fcc Ir (space group Fm-3m).", "Magnetism: no moments. No lower state came from starting with parallel or opposed spins. The first, coarse run had moments, which died in the relaxation.", "Band gap (PBE): none, so it is a metal. The density of states at the Fermi level, averaged over about 0.1 eV, is 0.45 per eV per atom."]}, "run_times": {"this_calculation": ["VASP, PBE single point, 8 runs (light settings): from 7 s (2 atoms, 1,024 k-points) to 45 s (4 atoms, 512 k-points, spin-polarised) on 16 vCPUs, summing to 3.4 min.", "The learned potential PET-OMat, finite-difference Hessian to precondition DFT's relaxation, 3 runs (2 atoms): 7 to 9 s each on 4 vCPUs (AMD EPYC), summing to 23 s.", "VASP, PBE relaxation, 3 runs (2 atoms, 2 steps): from 27 s (2,916 k-points) to 35 s (1,372 k-points, spin-polarised) on 16 vCPUs (AMD EPYC), summing to 92 s.", "VASP, PBE single point with band energies (2 atoms, 1,024 k-points, bands at 118 k-points): 21 s on 16 vCPUs (AMD EPYC).", "Together these used 86 vCPU-minutes."]}}